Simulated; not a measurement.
{"formula": "Li3Co9O16", "space_group": "P1", "property": "effective masses", "method": {"name": "r²SCAN+U without spin–orbit coupling or phonons, as the bare bands' conductivity masses, averaged over each edge's carriers at 300 K", "program": "The DFT code and BoltzTraP2 26.3.1"}, "notes": ["A carrier's mass is the harmonic mean over directions.", "The distance to the next band is the least at one k-point, among the states within 0.1 eV of the edge.", "A density-of-states mass is that of one band with both spins which would hold as many carriers.", "The moments are held in their order, which a real crystal may have lost at 300 K. Another order, even of nearly the same energy, can halve or double a heavy mass.", "Values are capped at 50 mₑ. A heavier mass is only rough, and the interpolation's noise can make it far too light.", "These masses can depend strongly on the U, and with the same U two codes differed by a quarter in one of our tests. Real carriers in such a crystal may hop as small polarons, which are left out.", "Coordinates of k are in the reciprocal axes of the conventional cell.", "The remaining notes are on the crystal's structure and ground state.", "The crystal's structure is within 0.1 Å of space group P2.", "In our tests on oxides, the gap in r²SCAN with a U missed measured ones by 0.5 eV on average, and was about as often too wide as too narrow.", "r²SCAN+U can choose the wrong magnetic order, or give one to a crystal that really has none.", "With a U, an order of the d orbitals can distort a crystal far more than it really does."], "caution": "Some of these results are doubtful; see the notes after them.", "values": {"electron_mass_mₑ": 25, "electron_masses_by_direction_mₑ": {"at 4° from the normal to the bc plane": 13, "at 3° from c": 43, "at 5° from b": "over 50"}, "electron_density_of_states_mass_mₑ": 17, "effective_density_of_conduction_states_at_300_K_per_cm3": 1.7e+21, "conduction_bottom_at": "zone-boundary point k = (0.5, −0.5, 0)", "distance_to_the_next_conduction_band_of_its_spin_eV": 0.0, "distance_to_the_conduction_bottom_of_the_other_spin_eV": 0.01, "hole_mass_mₑ": 5.0, "hole_masses_by_direction_mₑ": {"at 6° from [1−10]": 3.3, "at 6° from [110]": 3.5, "along c": "over 50"}, "hole_density_of_states_mass_mₑ": 5.3, "effective_density_of_valence_states_at_300_K_per_cm3": 3.1e+20, "valence_top_at": "zone-boundary point k = (0.5, −0.5, 0)", "distance_to_the_next_valence_band_of_its_spin_eV": 0.03, "distance_to_the_valence_top_of_the_other_spin_eV": 0.07}, "structure": {"cell": {"a": 5.653, "b": 5.677, "c": 7.994, "alpha": 90.03, "beta": 90.04, "gamma": 90.55}, "sites": [["Li", "1a", 0, 0, 0], ["Li", "1a", 0.0043, 0.5001, 0.2586], ["Li", "1a", 0.5006, 0.4999, 0.5098], ["Co", "1a", 0.0023, 0.2537, 0.6315], ["Co", "1a", 0.0024, 0.7464, 0.6316], ["Co", "1a", 0.247, 0.501, 0.881], ["Co", "1a", 0.2487, 0.0011, 0.3793], ["Co", "1a", 0.5011, 0.7497, 0.1313], ["Co", "1a", 0.5024, 0.2511, 0.1311], ["Co", "1a", 0.5044, 0.9993, 0.7552], ["Co", "1a", 0.7533, 0.999, 0.3794], ["Co", "1a", 0.7564, 0.4992, 0.8811], ["O", "1a", 0.0004, 0.2777, 0.8677], ["O", "1a", 0.003, 0.7222, 0.8678], ["O", "1a", 0.0064, 0.7799, 0.3922], ["O", "1a", 0.0086, 0.2203, 0.3919], ["O", "1a", 0.2264, 0.5019, 0.6465], ["O", "1a", 0.2272, 0.0016, 0.6156], ["O", "1a", 0.2803, 0.0018, 0.14], ["O", "1a", 0.2845, 0.5019, 0.1229], ["O", "1a", 0.4931, 0.7766, 0.3646], ["O", "1a", 0.4976, 0.2737, 0.8986], ["O", "1a", 0.5002, 0.2232, 0.3652], ["O", "1a", 0.5067, 0.7256, 0.899], ["O", "1a", 0.7196, 0.9984, 0.1399], ["O", "1a", 0.721, 0.4986, 0.1237], ["O", "1a", 0.7783, 0.4983, 0.6455], ["O", "1a", 0.7786, 0.9983, 0.6149]], "relaxed_in": "r²SCAN+U (U = 2.3 eV on Co)", "starting_structure": "a guess, made by putting other elements into another crystal's structure, and relaxing or resizing it with learned potentials"}, "ground_state": {"method": "r²SCAN+U", "program": "dft", "energy_above_hull_meV_per_atom": 18, "magnetic_order": "ferrimagnetic", "kind_of_order_is_decided_in_this_method": false}, "notes_on_the_results": {"notes": ["Electrons, whose edge lies at the zone-boundary point k = (0.5, −0.5, 0): 13.1 mₑ at 4° from the normal to the bc plane, 42.9 at 3° from c and 51 at 5° from b, with a harmonic mean of 25.2. Their density-of-states mass, that of one band with both spins which would hold as many carriers as all their valleys do, is 16.6 mₑ. At the edge's own wavevector, the next band of its spin lies 0.11 eV higher. Among the states within 0.1 eV of the edge, that vertical distance falls to zero. The other spin's edge lies about 0.01 eV higher.", "Holes, whose edge lies at the zone-boundary point k = (0.5, −0.5, 0): 3.27 mₑ at 6° from [1−10], 3.45 at 6° from [110] and 240 along c, with a harmonic mean of 5.00. Their density-of-states mass, that of one band with both spins which would hold as many carriers as all their valleys do, is 5.30 mₑ. At the edge's own wavevector, the next band of its spin lies 0.16 eV lower. Among the states within 0.1 eV of the edge, that vertical distance falls to about 0.03 eV. The other spin's edge lies about 0.07 eV lower.", "HSE06 puts the conduction bottom at zone-boundary point k = (0, 0, 0.5), so the electrons' masses may differ from these.", "HSE06 puts the valence top at zone-boundary point k = (0.5, 0, 0), so the holes' masses may differ from these.", "The gap of these bands, 0.93 eV, is well under HSE06's, 1.84, but HSE06 can overstate the gaps of such compounds, so either may be the nearer.", "The remaining notes are on the crystal's structure and ground state.", "The crystal's relaxation began in space group P-4m2 with 28 atoms in the primitive cell, and didn't keep that symmetry.", "The magnetic order is undecided, since the lowest states are too close to rank with confidence.", "The gap depends on the order: in r²SCAN+U and on the same k-points, another state, with opposed spins and no net moment, has a gap that is 0.06 eV narrower."], "on_the_method": {"known_error": "We have no test on magnets or on bands as narrow as its electrons' and holes', whose masses depend strongly on the functional and the U, and whose real carriers often hop as small polarons."}}, "run_times": {"this_property": ["r²SCAN+U single point with band energies, 6 runs (28 atoms, 160 k-points, spin-polarised): from 1.8 min (bands at 110 k-points) to 6.7 min (bands at 320 k-points) on 16 vCPUs (Intel Xeon), summing to 22 min.", "BoltzTraP2, band interpolation and Boltzmann transport (28 atoms, 19 bands, 644 irreducible k-points): 18 s on 4 vCPUs (AMD EPYC).", "Together these used 6.0 vCPU-hours."]}}